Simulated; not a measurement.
{"formula": "Sr2Ta2O7", "space_group": "Cmc2_1", "property": "vacancy", "of": {"defect": "O vacancy", "site": ["O", "4a", 0, 0.1494, 0.9979], "charge": 0}, "method": {"name": "r²SCAN supercell, relaxed in a fixed cell", "program": "dft", "known_error": "In 25 pure metals the vacancy's energy was 0.3 eV from the measured one on average and up to 1.1 eV off, and O's in twelve oxides 0.8 eV and up to 1.9; no alloy or metallic compound was checked, and of magnetic compounds only two oxides, whose O vacancies were 0.3 and 0.9 eV too high."}, "notes": ["It is in a supercell of 132 atoms that repeats every 11.4 Å.", "In the compound the chemical potential of O is at most its element's, and wherever it is lower, the vacancy costs less by as much.", "Only the neutral defect was calculated, though in a crystal with a gap a charged one may cost less.", "An element's sites are numbered in the order in which the structure lists them.", "The values leave out spin–orbit coupling.", "The remaining notes are on the crystal's structure and ground state.", "In a wide-gap oxide of Ti, V, Nb, Ta, Mo or W, the gap in r²SCAN is typically 0 to 15% below the measured edge of absorption, by our tests."], "values": {"formation_energy_with_its_atom_put_in_its_element_eV": 6.51, "the_same_with_no_atom_moved_eV": 6.64, "element_as": "O₂ molecules", "change_of_net_moment_muB": 0.0}, "structure": {"cell": {"a": 3.959, "b": 27.291, "c": 5.7}, "sites": [["Sr", "4a", 0, 0.0533, 0], ["Sr", "4a", 0, 0.2133, 0.4835], ["Ta", "4a", 0, 0.3402, 0.4918], ["Ta", "4a", 0, 0.4449, 0.9975], ["O", "4a", 0, 0.0471, 0.501], ["O", "4a", 0, 0.1494, 0.9979], ["O", "4a", 0, 0.292, 0.7231], ["O", "4a", 0, 0.2954, 0.2468], ["O", "4a", 0, 0.3985, 0.7515], ["O", "4a", 0, 0.403, 0.267], ["O", "4a", 0, 0.4978, 0.7411]], "relaxed_in": "r²SCAN", "starting_structure": "a calculated one from the Materials Project"}, "ground_state": {"method": "r²SCAN", "program": "dft", "energy_above_hull_meV_per_atom": 0, "magnetic_order": "none"}, "notes_on_the_results": {"notes": ["Of the sites that DFT relaxed, the cheapest is O2.", "Relaxing moves the nearest atoms: 2 Ta by 0.03 Å outwards on average.", "The crystal's gap in r²SCAN is 3.50 eV, and the vacancy leaves 2.0 electrons in it, about 2.8 eV above the valence band.", "A learned potential (PET-OMat) gave DFT its first guesses, and looked for other minima only at other sites. Also relaxed: O7, 0.03 eV higher (its largest move is O's 0.21 Å and its highest filled level lies about 2.9 eV above the valence band); O4 from the undistorted crystal, 0.15 eV higher (its largest move is Sr's 0.44 Å and its highest filled level lies about 3.2 eV above the valence band); O3 from the undistorted crystal, 0.16 eV higher (its largest move is O's 0.38 Å and its highest filled level lies about 3.2 eV above the valence band); O5, 0.33 eV higher; O6, 0.33 eV higher; O4 from its first guess, 0.39 eV higher; O3 from its first guess, 0.40 eV higher. A further site was relaxed only with that potential, which can't rule out O1."]}, "run_times": {"this_property": ["The learned potential PET-OMat, relaxations of a supercell with a vacancy (131 atoms, 7 defect positions): 3.8 min on 16 vCPUs (Intel Xeon).", "r²SCAN relaxation in a fixed cell, 12 runs (6 k-points): from 7.1 min (132 atoms, 4 steps) to 41 min (131 atoms, 19 steps) on 16 vCPUs (AMD EPYC), summing to 4.8 h.", "r²SCAN single point, 29 runs: from 74 s (131 atoms, 6 k-points) to 12 min (131 atoms, 6 k-points, spin-polarised) on 16 vCPUs (AMD EPYC), summing to 3.4 h.", "r²SCAN single point, 2 runs (22 atoms): 14 s (36 k-points) and 20 s (90 k-points) on 4 vCPUs (AMD EPYC).", "Together these used 131 vCPU-hours.", "Its runs, timed or not, include those on the perfect crystal, but not any shared ones behind its element's energy."]}}